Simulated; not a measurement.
{"formula": "MgSO4", "space_group": "Cmcm", "property": "vacancy", "of": {"defect": "S vacancy", "charge": 0}, "method": {"name": "r²SCAN supercell, relaxed in a fixed cell", "program": "dft", "known_error": "In 25 pure metals the vacancy's energy was 0.3 eV from the measured one on average and up to 1.1 eV off, and five vacancies other than O's in compounds with a gap were 0.2 to 1.1 eV too low; no alloy or metallic compound was checked, and of magnetic compounds only two oxides, whose O vacancies were 0.3 and 0.9 eV too high."}, "notes": ["It is in a supercell of 96 atoms that repeats every 10.4 Å.", "In the compound the chemical potential of S is at most its element's, and wherever it is lower, the vacancy costs less by as much.", "Only the neutral defect was calculated, though in a crystal with a gap a charged one may cost less.", "The remaining notes are on the crystal's structure and ground state.", "The gap in r²SCAN is typically 20 to 30% too narrow, by our tests."], "caution": "Some of these results are doubtful; see the notes after them.", "structure": {"cell": {"a": 5.184, "b": 7.899, "c": 6.464}, "sites": [["Mg", "4a", 0, 0, 0], ["S", "4c", 0, 0.351, 0.25], ["O", "8f", 0, 0.2493, 0.0621], ["O", "8g", 0.2346, 0.4622, 0.25]], "relaxed_in": "r²SCAN", "starting_structure": "a measured one from the Crystallography Open Database"}, "values": {"formation_energy_with_its_atom_put_in_its_element_eV": 9.88, "element_as": "orthorhombic S₈ (space group Fddd)", "change_of_net_moment_muB": 0.0}, "ground_state": {"method": "r²SCAN", "program": "dft", "energy_above_hull_meV_per_atom": 0, "magnetic_order": "none"}, "notes_on_the_results": {"notes": ["Those differ slightly, which adds to the error of any difference between the runs, and can by itself fail a check.", "With no atom moved, it would take 19.25 eV in a run without spin, and perhaps far less with spin.", "Relaxing moves the nearest atoms: 4 O by between 0.74 Å inwards and 0.16 Å outwards. That counts only the distance from the site, and the whole move is up to 1.14 Å. The distances that shorten by 0.4 Å or more, to under 3.6 Å, are 3 O–O from 2.41 to 1.42 Å, 2 Mg–O from 3.29 to 2.77 Å, 2 Mg–O from 4.32 to 3.07 Å and 2 O–O from 4.14 to 3.12 Å.", "The crystal's gap in r²SCAN is 6.59 eV, and the vacancy leaves 2.0 electrons in it, about 0.4 eV above the valence band, and 2.0 electrons in it, about 1.5 eV above the valence band, and 2.0 electrons in it, about 1.9 eV above the valence band.", "A learned potential (PET-OMat) gave DFT its first guess. It also pushed the atoms around this vacancy to look for other minima, and the lowest that it reached in that way led DFT to a higher form. Seven further starting structures for DFT had a new bond or two between the vacancy's anions, or one anion moved into the empty site. One of the first kind gave the lowest form. Also relaxed: the same site from a pushed guess, 0.48 eV higher (its largest move is O's 1.34 Å, its shortest new contact is O–O at 1.32 Å and its highest filled level lies about 2.8 eV above the valence band); the same site from the undistorted crystal, 0.66 eV higher (its largest move is O's 0.74 Å, its shortest new contact is O–O at 1.33 Å and its highest filled level lies about 2.6 eV above the valence band); the same site from a starting structure with an anion in the empty site, 0.67 eV higher (its largest move is O's 1.50 Å, its shortest new contact is O–O at 1.35 Å and its highest filled level lies about 0.6 eV above the valence band); the same site from a starting structure with an anion in the empty site, 1.41 eV higher."]}, "run_times": {"this_property": ["The learned potential PET-OMat, relaxations of a supercell with a vacancy (95 atoms, 1 defect position): 2.2 min on 16 vCPUs (AMD EPYC).", "r²SCAN relaxation in a fixed cell, 15 runs (8 k-points): from 30 s (95 atoms, 12 steps) to 63 s (95 atoms, 14 steps) on 16 vCPUs (AMD EPYC), summing to 11 min.", "r²SCAN single point, 21 runs (95 atoms): from 16 s (8 k-points) to 2.0 min (8 k-points, spin-polarised) on 16 vCPUs (AMD EPYC), summing to 13 min.", "r²SCAN single point, 2 runs (12 atoms): 5 s (64 k-points) and 6 s (128 k-points) on 4 vCPUs (AMD EPYC).", "r²SCAN single point, 10 runs (95 atoms, 8 k-points, spin-polarised): 2.5 to 3.6 min each on 16 vCPUs (AMD EPYC), summing to 32 min.", "Together these used 16 vCPU-hours.", "Its runs, timed or not, include those on the perfect crystal, but not any shared ones behind its element's energy."]}}